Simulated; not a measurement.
{"formula": "Ni8Rh2Ge", "space_group": "C2/m", "property": "plasma frequency and Fermi velocity", "method": {"name": "r²SCAN", "program": "The DFT code and BoltzTraP2 26.3.1", "known_error": "In our tests on 28 metals, its plasma frequencies missed the measured ones by 13% in the median and were mostly too high, most of all in the magnets Fe and FeSn, at 1.7 and 2.6 times the measured."}, "notes": ["BoltzTraP2 interpolated the bands from 3724 irreducible k-points. The sums over the Fermi surface are at 300 K, without spin–orbit coupling. The plasma frequency is Drude's, unscreened. All electrons are taken to have one mean free path λ, which isn't calculated. Correlations that make electrons heavier are left out.", "These are the figures of the magnetic order that is given, and can change much with that order.", "The remaining notes are on the crystal's structure and ground state.", "r²SCAN can give a metal moments that are too large, or that the real one lacks, and can choose the wrong order."], "caution": "The crystal's structure or ground state is in some doubt; see the notes after the results.", "structure": {"cell": {"a": 12.871, "b": 3.573, "c": 5.676, "beta": 105.8}, "sites": [["Ni", "4i", 0.0878, 0, 0.4496], ["Ni", "4i", 0.1799, 0, 0.9131], ["Ni", "4i", 0.3667, 0, 0.8225], ["Ni", "4i", 0.4554, 0, 0.2756], ["Rh", "4i", 0.276, 0, 0.3584], ["Ge", "2a", 0, 0, 0]], "relaxed_in": "r²SCAN", "starting_structure": "a calculated one from the Alexandria database"}, "values": {"plasma_frequency_eV": 3.67, "rms_fermi_velocity_1e5_m_per_s": 2.4, "resistivity_times_mean_free_path_1e-16_ohm_m2": 11.3, "lowest_plasma_frequency_eV": 3.39, "highest_plasma_frequency_eV": 3.85, "resistivity_times_mean_free_path_along_best_axis_1e-16_ohm_m2": 9.49, "resistivity_times_mean_free_path_along_worst_axis_1e-16_ohm_m2": 13.0, "spin_polarisation_of_current_percent": 52}, "ground_state": {"method": "r²SCAN", "program": "dft", "energy_above_hull_meV_per_atom": 74, "magnetic_order": "ferromagnetic"}, "notes_on_the_results": {"notes": ["The plasma frequency is 3.85 eV along b, 3.74 at 3° from the normal to the bc plane and 3.39 at 3° from c, with a root mean square of 3.67.", "The resistivity times λ is 9.49 × 10⁻¹⁶ Ω m² along b, 12.2 at 6° from the normal to the bc plane and 13.0 at 6° from c, with a harmonic mean of 11.3.", "The mean plasma frequency is 3.20 eV for the majority spin and 1.79 eV for the minority spin, which add in squares. In these sums the two spins have 0.26 and 0.76 states per eV and atom, with root-mean-square velocities of 4.15 and 1.36 × 10⁵ m/s. With one relaxation time, the current's spin polarisation is 52%, in favour of the majority spin.", "The remaining notes are on the crystal's structure and ground state.", "The ground state leaves out spin–orbit coupling, which is strong on Rh, and can change or remove the moments, and with them the order and any gap."]}, "run_times": {"this_property": ["r²SCAN single point with band energies, 20 runs (11 atoms, 768 k-points, spin-polarised): from 24 s to 1.7 min (both of those: bands at 372 k-points) on 16 vCPUs, summing to 20 min.", "BoltzTraP2, band interpolation and Boltzmann transport, 3 runs (11 atoms): from 14 s (17 bands, 168 irreducible k-points) to 21 s (18 bands, 1,217 irreducible k-points) on 4 vCPUs, summing to 51 s.", "BoltzTraP2, band interpolation and Boltzmann transport (11 atoms, 18 bands, 3,724 irreducible k-points): 46 s on 32 vCPUs (AMD EPYC).", "Together these used 5.8 vCPU-hours."]}}